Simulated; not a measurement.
{"material": "amorphous BaHfO₃ on Ge", "family": "amorphous insulators on silicon, germanium and other cubic channels", "design": {"channel": "Ge", "host": "Ba", "guest": "Hf", "share": 0.5, "nitrogen": 0}, "what": "one periodic stack of amorphous BaHfO₃ and Ge(001), with two interfaces", "formula": "Ba23Hf23Ge88O85", "method": "A stack is periodic, with two abrupt interfaces on Ge(001), and has no native oxide, interlayer, hydrogen or fixed charge. The insulator has just enough extra anions to take the electrons of the faces' cut bonds. The insulator was melted and quenched between the faces by the learned potential PET-MAD, with every mass set to 25 u, under restraints that keep the channel whole, its back bonds free of anions, the anions apart and the film unpolarised. Then r²SCAN relaxed it for up to about eight steps at one k-point, with the channel's inner planes held, and lined up the two sides by the potentials at their atoms. The insulator's edges are medians over 6 cells of the glass alone, which PET-MAD quenched and r²SCAN relaxed. They are from PBE0 with 1/ε∞ of exact exchange, in one snapshot of PET-MAD's zero-point and 300 K vibrations. The channel's edges are HSE06's at r²SCAN's lattice, with the valence edge raised as spin–orbit coupling raises r²SCAN's. The code is our DFT code, but for the channel's lattice and spin–orbit shift and the glass's ε∞, which are VASP's.", "check_against_measurements": {"summary": "This method failed its check, against internal photoemission from one group on 12 channels and photoemission from seven groups on silicon. Between channels, a change in the insulator's conduction edge over the channel's valence edge was 0.68 eV off (root mean square), where 0.5 was allowed and predicting no change gives 0.70. A change of insulator was 0.69 eV off for electrons, against 0.64, and 0.87 for holes, against 0.92. Without silica, both were about twice as far off as predicting no change. Against internal photoemission, the conduction edges of insulators other than silica lay 0.5 eV too low on silicon, on average, and 0.5 eV too high on germanium. Barriers for holes were 0.7 eV too high on average, and Al₂O₃'s and HfO₂'s on silicon 0.9 to 2.3 eV too high. Nine of the alloy channels weren't compared, SiGe among them. The channel's gap, which the barrier for electrons subtracts, is unchecked, as are the density, the permittivity and the bonds.", "properties": {}}, "caveats": ["The potential feels no long-range field, and it sets where the ions near the interface end up, and so the interface's dipole. Melting eight pairs again in r²SCAN moved their mean barriers by up to 0.7 eV, and the standard errors leave that out.", "A stack has a gap if r²SCAN gives it over 0.3 eV at its one k-point. The others are averaged in, and the mean is unsound if they are the majority.", "By our own rule, a cell is partly crystallised if its cations' strongest Bragg peak is over half a perfect crystal's. Glassy ones have 0.15 to 0.4 of it, and some lie between.", "The hybrid's gaps of these glasses can miss those of real films by about 2 eV either way. Silica's is 9.9 eV against a measured 8.9 (Afanas'ev and Stesmans, 2000)."], "against_photoemission": "This very pair wasn't compared. In the check's HfO₂ on Ge, the insulator's conduction edge over the channel's valence edge is 0.52 eV above one group's measured value, and the barrier for holes is within 0.1 eV of what follows from that group's gap of the insulator. In the check's Hf₂La₂O₇ on Ge, the insulator's conduction edge over the channel's valence edge is 0.71 eV above one group's measured value, and the barrier for holes is 0.65 eV below what follows from that group's gap of the insulator. This design may miss by another amount.", "this_stack": {"electron_barrier_ev": 2.745, "hole_barrier_ev": 2.182, "r2scan_gap_at_one_k_point_ev": 0.37}, "mean_of_all_stacks": {"electron_barrier_ev": 2.449, "hole_barrier_ev": 2.478, "percent_with_a_gap": 90.0}, "partly_crystallised": false, "strongest_bragg_peak_of_the_cations": 0.21, "mean_atom_of_the_channel_faces": {"bonds_to_insulator_anions": 1.875, "bonds_to_insulator_cations": 0.0, "bonds_along_the_face": 0.125, "share_with_under_four_bonds": 0.0}, "largest_force_left_ev_angstrom": 0.117, "quench_ps": 13.8, "structure_from_learned_potential": {"lattice_angstrom": [[11.361, 0.0, 0.0], [0.0, 11.361, 0.0], [0.0, 0.0, 35.153]], "sites_fractional": [["Ge", 0.9483, 0.9471, 0.4082], ["Ge", 0.2682, 0.2714, 0.4006], ["Ge", 0.0182, 0.5212, 0.4123], ["Ge", 0.2315, 0.7292, 0.3982], ["Ge", 0.5227, 0.0344, 0.4054], ["Ge", 0.7488, 0.2293, 0.4018], ["Ge", 0.4746, 0.4859, 0.402], ["Ge", 0.7831, 0.7893, 0.4075], ["Ge", 0.1173, 0.3811, 0.3653], ["Ge", 0.3785, 0.1284, 0.3623], ["Ge", 0.1102, 0.8731, 0.3642], ["Ge", 0.3704, 0.6208, 0.3594], ["Ge", 0.6283, 0.3749, 0.3657], ["Ge", 0.8802, 0.1092, 0.3637], ["Ge", 0.6269, 0.8782, 0.3667], ["Ge", 0.8758, 0.6288, 0.3686], ["Ge", 0.9993, 0.2476, 0.3252], ["Ge", 0.2465, 0.9977, 0.3252], ["Ge", 0.9958, 0.7459, 0.3232], ["Ge", 0.2442, 0.495, 0.3221], ["Ge", 0.5035, 0.2535, 0.3232], ["Ge", 0.7475, 0.9976, 0.323], ["Ge", 0.5022, 0.7524, 0.3247], ["Ge", 0.752, 0.503, 0.326], ["Ge", 0.125, 0.125, 0.2828], ["Ge", 0.375, 0.375, 0.2828], ["Ge", 0.125, 0.625, 0.2828], ["Ge", 0.375, 0.875, 0.2828], ["Ge", 0.625, 0.125, 0.2828], ["Ge", 0.875, 0.375, 0.2828], ["Ge", 0.625, 0.625, 0.2828], ["Ge", 0.875, 0.875, 0.2828], ["Ge", 0.0, 0.0, 0.2424], ["Ge", 0.25, 0.25, 0.2424], ["Ge", 0.0, 0.5, 0.2424], ["Ge", 0.25, 0.75, 0.2424], ["Ge", 0.5, 0.0, 0.2424], ["Ge", 0.75, 0.25, 0.2424], ["Ge", 0.5, 0.5, 0.2424], ["Ge", 0.75, 0.75, 0.2424], ["Ge", 0.125, 0.375, 0.202], ["Ge", 0.375, 0.125, 0.202], ["Ge", 0.125, 0.875, 0.202], ["Ge", 0.375, 0.625, 0.202], ["Ge", 0.625, 0.375, 0.202], ["Ge", 0.875, 0.125, 0.202], ["Ge", 0.625, 0.875, 0.202], ["Ge", 0.875, 0.625, 0.202], ["Ge", 0.0, 0.25, 0.1616], ["Ge", 0.25, 0.0, 0.1616], ["Ge", 0.0, 0.75, 0.1616], ["Ge", 0.25, 0.5, 0.1616], ["Ge", 0.5, 0.25, 0.1616], ["Ge", 0.75, 0.0, 0.1616], ["Ge", 0.5, 0.75, 0.1616], ["Ge", 0.75, 0.5, 0.1616], ["Ge", 0.125, 0.125, 0.1212], ["Ge", 0.375, 0.375, 0.1212], ["Ge", 0.125, 0.625, 0.1212], ["Ge", 0.375, 0.875, 0.1212], ["Ge", 0.625, 0.125, 0.1212], ["Ge", 0.875, 0.375, 0.1212], ["Ge", 0.625, 0.625, 0.1212], ["Ge", 0.875, 0.875, 0.1212], ["Ge", 0.0032, 0.9978, 0.0784], ["Ge", 0.2525, 0.2491, 0.0767], ["Ge", 0.0044, 0.4971, 0.0783], ["Ge", 0.2487, 0.7513, 0.0814], ["Ge", 0.4972, 0.0065, 0.0795], ["Ge", 0.7567, 0.2455, 0.0814], ["Ge", 0.5039, 0.4981, 0.0796], ["Ge", 0.755, 0.7471, 0.078], ["Ge", 0.1305, 0.3751, 0.0346], ["Ge", 0.3781, 0.1275, 0.033], ["Ge", 0.1341, 0.8758, 0.0379], ["Ge", 0.3748, 0.6282, 0.0424], ["Ge", 0.6422, 0.3755, 0.0415], ["Ge", 0.883, 0.1288, 0.0385], ["Ge", 0.6306, 0.8857, 0.0413], ["Ge", 0.8877, 0.6244, 0.0357], ["Ge", 0.9989, 0.2508, 0.993], ["Ge", 0.2762, 0.9705, 0.9929], ["Ge", 0.029, 0.7404, 0.9948], ["Ge", 0.2383, 0.5321, 0.9976], ["Ge", 0.5303, 0.2506, 0.9988], ["Ge", 0.7364, 0.027, 0.9989], ["Ge", 0.4901, 0.7689, 0.006], ["Ge", 0.7915, 0.4636, 0.998], ["O", 0.4071, 0.3324, 0.6258], ["O", 0.4961, 0.5415, 0.7963], ["O", 0.4947, 0.0584, 0.8095], ["Hf", 0.4165, 0.3313, 0.6806], ["O", 0.681, 0.7506, 0.7955], ["Hf", 0.911, 0.0021, 0.9096], ["O", 0.1859, 0.9991, 0.5785], ["O", 0.8283, 0.029, 0.7663], ["Hf", 0.231, 0.3861, 0.7401], ["O", 0.7732, 0.7052, 0.6569], ["Hf", 0.5653, 0.4494, 0.7483], ["O", 0.6642, 0.3639, 0.4919], ["O", 0.9099, 0.5653, 0.7816], ["O", 0.9689, 0.2431, 0.6048], ["O", 0.227, 0.2137, 0.7612], ["O", 0.4658, 0.0073, 0.45], ["O", 0.3112, 0.4996, 0.9549], ["Hf", 0.613, 0.4452, 0.9153], ["O", 0.0649, 0.806, 0.7516], ["Hf", 0.3567, 0.949, 0.554], ["Hf", 0.8757, 0.078, 0.716], ["Hf", 0.1899, 0.8864, 0.6225], ["Ba", 0.5802, 0.1279, 0.9072], ["Hf", 0.6959, 0.5399, 0.6634], ["O", 0.315, 0.8075, 0.4296], ["O", 0.4695, 0.3614, 0.8855], ["O", 0.6083, 0.6005, 0.892], ["O", 0.8347, 0.2751, 0.4394], ["Ba", 0.738, 0.2021, 0.6274], ["Ba", 0.9479, 0.0374, 0.5549], ["O", 0.984, 0.4769, 0.4579], ["Hf", 0.0525, 0.509, 0.8077], ["O", 0.7376, 0.7549, 0.4529], ["O", 0.3014, 0.8622, 0.5116], ["O", 0.8167, 0.7673, 0.5761], ["Hf", 0.2389, 0.1176, 0.7113], ["O", 0.4081, 0.7758, 0.8201], ["O", 0.3253, 0.4765, 0.6991], ["O", 0.4058, 0.4358, 0.5206], ["O", 0.1465, 0.4263, 0.5734], ["O", 0.3262, 0.0855, 0.8735], ["Ba", 0.9413, 0.3196, 0.8894], ["O", 0.5209, 0.3341, 0.9561], ["O", 0.786, 0.1732, 0.524], ["O", 0.5483, 0.5911, 0.6352], ["O", 0.9773, 0.7913, 0.9512], ["O", 0.8638, 0.4433, 0.5352], ["Hf", 0.8364, 0.3091, 0.4959], ["Ba", 0.5599, 0.1361, 0.5074], ["O", 0.8937, 0.3599, 0.9763], ["O", 0.5212, 0.849, 0.7337], ["O", 0.824, 0.5038, 0.7087], ["O", 0.8997, 0.2579, 0.7186], ["O", 0.9946, 0.9726, 0.4538], ["Hf", 0.8785, 0.3987, 0.7524], ["O", 0.3088, 0.5786, 0.8713], ["O", 0.7903, 0.9742, 0.9551], ["O", 0.5872, 0.6137, 0.7282], ["Ba", 0.2356, 0.2042, 0.6015], ["O", 0.7237, 0.3692, 0.8838], ["O", 0.031, 0.8332, 0.6084], ["Hf", 0.989, 0.3629, 0.5656], ["Ba", 0.7251, 0.9459, 0.829], ["O", 0.7097, 0.3909, 0.7734], ["Ba", 0.5999, 0.7688, 0.5885], ["O", 0.5826, 0.396, 0.6912], ["O", 0.4055, 0.1545, 0.6927], ["O", 0.5604, 0.7028, 0.9683], ["O", 0.635, 0.1368, 0.421], ["Ba", 0.0571, 0.1089, 0.8006], ["O", 0.5272, 0.9254, 0.5415], ["O", 0.0673, 0.4445, 0.7385], ["O", 0.201, 0.3, 0.8885], ["Ba", 0.7368, 0.5508, 0.8319], ["Hf", 0.0948, 0.8953, 0.7042], ["Ba", 0.7542, 0.7373, 0.9354], ["Hf", 0.2224, 0.8137, 0.7776], ["O", 0.5231, 0.92, 0.8792], ["O", 0.6285, 0.1331, 0.9811], ["O", 0.2375, 0.4522, 0.7967], ["O", 0.1616, 0.6717, 0.8126], ["O", 0.5986, 0.6241, 0.5259], ["O", 0.0129, 0.2673, 0.5201], ["Hf", 0.1999, 0.127, 0.9119], ["Ba", 0.4935, 0.7929, 0.4764], ["O", 0.2141, 0.9855, 0.9477], ["O", 0.1362, 0.6355, 0.9768], ["O", 0.0341, 0.1808, 0.9496], ["O", 0.1877, 0.0184, 0.6616], ["O", 0.7307, 0.5114, 0.9552], ["Hf", 0.5484, 0.4887, 0.4968], ["Ba", 0.5631, 0.0619, 0.736], ["O", 0.1407, 0.6204, 0.4217], ["O", 0.2537, 0.9408, 0.7347], ["O", 0.8017, 0.1, 0.883], ["O", 0.3617, 0.1197, 0.5418], ["Ba", 0.997, 0.41, 0.6659], ["O", 0.0611, 0.069, 0.7235], ["Hf", 0.8669, 0.833, 0.6261], ["O", 0.7895, 0.4376, 0.6317], ["Ba", 0.0894, 0.7099, 0.8874], ["O", 0.3486, 0.8333, 0.6032], ["O", 0.3699, 0.3808, 0.4197], ["O", 0.9935, 0.5329, 0.8595], ["Ba", 0.2209, 0.9963, 0.4626], ["O", 0.8814, 0.8615, 0.8802], ["O", 0.3168, 0.2134, 0.9469], ["Ba", 0.4288, 0.7283, 0.9103], ["Hf", 0.3329, 0.3623, 0.9203], ["Hf", 0.5258, 0.7277, 0.7713], ["O", 0.9238, 0.9088, 0.6874], ["O", 0.4283, 0.3393, 0.7492], ["Ba", 0.8308, 0.7295, 0.7347], ["O", 0.8106, 0.9882, 0.6112], ["O", 0.0539, 0.0708, 0.8825], ["O", 0.3358, 0.6882, 0.7585], ["O", 0.2127, 0.2825, 0.6887], ["Ba", 0.835, 0.6579, 0.5147], ["Ba", 0.1974, 0.3887, 0.49], ["Ba", 0.377, 0.5146, 0.5887], ["O", 0.1766, 0.7796, 0.6706], ["O", 0.2282, 0.9371, 0.8171], ["Ba", 0.3931, 0.7011, 0.6854], ["O", 0.2123, 0.2173, 0.4425], ["Ba", 0.3781, 0.2667, 0.8216], ["Hf", 0.3308, 0.5962, 0.8174], ["O", 0.7289, 0.0959, 0.6883], ["Hf", 0.3995, 0.9566, 0.8407], ["O", 0.5144, 0.5561, 0.4448], ["O", 0.3852, 0.8611, 0.9804], ["O", 0.9762, 0.3452, 0.8033]]}, "structure_after_r2scan": {"lattice_angstrom": [[11.361, 0.0, 0.0], [0.0, 11.361, 0.0], [0.0, 0.0, 35.153]], "sites_fractional": [["Ge", 0.9445, 0.946, 0.409], ["Ge", 0.2672, 0.2692, 0.4026], ["Ge", 0.0207, 0.5287, 0.412], ["Ge", 0.235, 0.7314, 0.3974], ["Ge", 0.5176, 0.0311, 0.4064], ["Ge", 0.7433, 0.2268, 0.4048], ["Ge", 0.4718, 0.4843, 0.403], ["Ge", 0.7805, 0.7896, 0.4082], ["Ge", 0.1179, 0.3806, 0.366], ["Ge", 0.3766, 0.1282, 0.3624], ["Ge", 0.1103, 0.8758, 0.364], ["Ge", 0.3726, 0.6198, 0.3589], ["Ge", 0.628, 0.3752, 0.3669], ["Ge", 0.8786, 0.1123, 0.3649], ["Ge", 0.6251, 0.8781, 0.3666], ["Ge", 0.8739, 0.6306, 0.3681], ["Ge", 0.9989, 0.248, 0.3255], ["Ge", 0.2462, 0.9979, 0.325], ["Ge", 0.9962, 0.7468, 0.3235], ["Ge", 0.2439, 0.4943, 0.3226], ["Ge", 0.5038, 0.2535, 0.3239], ["Ge", 0.7478, 0.9987, 0.3237], ["Ge", 0.5026, 0.7526, 0.3244], ["Ge", 0.7517, 0.502, 0.3261], ["Ge", 0.125, 0.125, 0.2828], ["Ge", 0.375, 0.375, 0.2828], ["Ge", 0.125, 0.625, 0.2828], ["Ge", 0.375, 0.875, 0.2828], ["Ge", 0.625, 0.125, 0.2828], ["Ge", 0.875, 0.375, 0.2828], ["Ge", 0.625, 0.625, 0.2828], ["Ge", 0.875, 0.875, 0.2828], ["Ge", 0.0, 0.0, 0.2424], ["Ge", 0.25, 0.25, 0.2424], ["Ge", 0.0, 0.5, 0.2424], ["Ge", 0.25, 0.75, 0.2424], ["Ge", 0.5, 0.0, 0.2424], ["Ge", 0.75, 0.25, 0.2424], ["Ge", 0.5, 0.5, 0.2424], ["Ge", 0.75, 0.75, 0.2424], ["Ge", 0.125, 0.375, 0.202], ["Ge", 0.375, 0.125, 0.202], ["Ge", 0.125, 0.875, 0.202], ["Ge", 0.375, 0.625, 0.202], ["Ge", 0.625, 0.375, 0.202], ["Ge", 0.875, 0.125, 0.202], ["Ge", 0.625, 0.875, 0.202], ["Ge", 0.875, 0.625, 0.202], ["Ge", 0.0, 0.25, 0.1616], ["Ge", 0.25, 0.0, 0.1616], ["Ge", 0.0, 0.75, 0.1616], ["Ge", 0.25, 0.5, 0.1616], ["Ge", 0.5, 0.25, 0.1616], ["Ge", 0.75, 0.0, 0.1616], ["Ge", 0.5, 0.75, 0.1616], ["Ge", 0.75, 0.5, 0.1616], ["Ge", 0.125, 0.125, 0.1212], ["Ge", 0.375, 0.375, 0.1212], ["Ge", 0.125, 0.625, 0.1212], ["Ge", 0.375, 0.875, 0.1212], ["Ge", 0.625, 0.125, 0.1212], ["Ge", 0.875, 0.375, 0.1212], ["Ge", 0.625, 0.625, 0.1212], ["Ge", 0.875, 0.875, 0.1212], ["Ge", 0.0012, 0.9986, 0.0797], ["Ge", 0.2507, 0.2499, 0.0784], ["Ge", 0.0013, 0.4995, 0.0795], ["Ge", 0.2485, 0.7507, 0.082], ["Ge", 0.4947, 0.0079, 0.0806], ["Ge", 0.7561, 0.2449, 0.0823], ["Ge", 0.5018, 0.4994, 0.0808], ["Ge", 0.7524, 0.7485, 0.0794], ["Ge", 0.1283, 0.3774, 0.0373], ["Ge", 0.3721, 0.1267, 0.0346], ["Ge", 0.1276, 0.8734, 0.0398], ["Ge", 0.3758, 0.6293, 0.0425], ["Ge", 0.6357, 0.3728, 0.0438], ["Ge", 0.8805, 0.1272, 0.0391], ["Ge", 0.627, 0.8856, 0.0431], ["Ge", 0.881, 0.6257, 0.037], ["Ge", 0.9948, 0.2587, 0.9967], ["Ge", 0.2672, 0.9704, 0.9963], ["Ge", 0.0235, 0.7393, 0.9962], ["Ge", 0.2344, 0.5317, 0.0007], ["Ge", 0.5267, 0.2441, 0.002], ["Ge", 0.7316, 0.0242, 0.0007], ["Ge", 0.4867, 0.7743, 0.0065], ["Ge", 0.7809, 0.4642, 0.0016], ["O", 0.3831, 0.3285, 0.6266], ["O", 0.4718, 0.5337, 0.7984], ["O", 0.47, 0.0583, 0.811], ["Hf", 0.3915, 0.3263, 0.6813], ["O", 0.6589, 0.74, 0.7988], ["Hf", 0.8896, 0.9911, 0.9094], ["O", 0.1683, 0.9838, 0.5788], ["O", 0.8024, 0.0162, 0.7645], ["Hf", 0.2093, 0.3778, 0.7416], ["O", 0.7531, 0.6882, 0.6575], ["Hf", 0.5396, 0.4427, 0.7501], ["O", 0.6392, 0.3474, 0.4966], ["O", 0.8833, 0.5568, 0.7822], ["O", 0.9528, 0.2277, 0.6072], ["O", 0.2022, 0.2042, 0.7617], ["O", 0.4599, 0.0016, 0.4507], ["O", 0.3015, 0.4915, 0.9579], ["Hf", 0.6023, 0.435, 0.9182], ["O", 0.0402, 0.8057, 0.7524], ["Hf", 0.3373, 0.9322, 0.5543], ["Hf", 0.8504, 0.0666, 0.7146], ["Hf", 0.1733, 0.8736, 0.6233], ["Ba", 0.5575, 0.1168, 0.9085], ["Hf", 0.6743, 0.5226, 0.6637], ["O", 0.3185, 0.8085, 0.4288], ["O", 0.4583, 0.3514, 0.8893], ["O", 0.5958, 0.5898, 0.8951], ["O", 0.821, 0.2647, 0.4452], ["Ba", 0.7123, 0.1845, 0.6222], ["Ba", 0.934, 0.0169, 0.5574], ["O", 0.9844, 0.4881, 0.4575], ["Hf", 0.0297, 0.5031, 0.8069], ["O", 0.7335, 0.7561, 0.4534], ["O", 0.2857, 0.8487, 0.5108], ["O", 0.8034, 0.7481, 0.5766], ["Hf", 0.2168, 0.1101, 0.7111], ["O", 0.3875, 0.7719, 0.8214], ["O", 0.3031, 0.4715, 0.7013], ["O", 0.3816, 0.4367, 0.5215], ["O", 0.1294, 0.4095, 0.5727], ["O", 0.3067, 0.0737, 0.8766], ["Ba", 0.9337, 0.3136, 0.8879], ["O", 0.508, 0.3284, 0.9602], ["O", 0.7599, 0.1589, 0.5325], ["O", 0.5266, 0.5807, 0.6366], ["O", 0.9703, 0.7862, 0.9526], ["O", 0.8447, 0.428, 0.5377], ["Hf", 0.8099, 0.2896, 0.5021], ["Ba", 0.5385, 0.1248, 0.5096], ["O", 0.8878, 0.3658, 0.9814], ["O", 0.508, 0.8492, 0.7374], ["O", 0.7973, 0.4892, 0.7099], ["O", 0.8775, 0.2445, 0.7237], ["O", 0.9881, 0.9711, 0.4547], ["Hf", 0.8509, 0.3899, 0.7547], ["O", 0.2846, 0.5877, 0.8713], ["O", 0.7831, 0.9665, 0.9575], ["O", 0.5631, 0.6083, 0.7308], ["Ba", 0.2205, 0.1907, 0.6018], ["O", 0.7152, 0.3613, 0.8875], ["O", 0.0124, 0.8242, 0.6102], ["Hf", 0.9709, 0.3474, 0.568], ["Ba", 0.7013, 0.9388, 0.8285], ["O", 0.6828, 0.3816, 0.7755], ["Ba", 0.5849, 0.7555, 0.59], ["O", 0.5567, 0.3907, 0.6931], ["O", 0.3829, 0.1488, 0.6929], ["O", 0.5558, 0.7143, 0.9679], ["O", 0.6284, 0.1336, 0.4218], ["Ba", 0.0275, 0.104, 0.797], ["O", 0.5085, 0.9109, 0.5426], ["O", 0.0439, 0.435, 0.7418], ["O", 0.1952, 0.2931, 0.8929], ["Ba", 0.7137, 0.541, 0.833], ["Hf", 0.0714, 0.888, 0.7037], ["Ba", 0.7504, 0.723, 0.9357], ["Hf", 0.1985, 0.8109, 0.7777], ["O", 0.5045, 0.9143, 0.8786], ["O", 0.6236, 0.1292, 0.9832], ["O", 0.2144, 0.4449, 0.7982], ["O", 0.1361, 0.6657, 0.8114], ["O", 0.5857, 0.6127, 0.5266], ["O", 0.9897, 0.2504, 0.5226], ["Hf", 0.1846, 0.1211, 0.9156], ["Ba", 0.4896, 0.7862, 0.4775], ["O", 0.1963, 0.9824, 0.9527], ["O", 0.1322, 0.6343, 0.981], ["O", 0.0383, 0.198, 0.9535], ["O", 0.1714, 0.0078, 0.6615], ["O", 0.714, 0.5044, 0.9591], ["Hf", 0.5289, 0.4789, 0.4984], ["Ba", 0.5426, 0.0654, 0.737], ["O", 0.1428, 0.626, 0.4207], ["O", 0.23, 0.937, 0.7356], ["O", 0.7779, 0.0878, 0.8839], ["O", 0.3435, 0.1042, 0.5428], ["Ba", 0.9713, 0.3826, 0.669], ["O", 0.0368, 0.0627, 0.7208], ["Hf", 0.8476, 0.8156, 0.6271], ["O", 0.765, 0.4166, 0.6326], ["Ba", 0.0754, 0.7097, 0.8839], ["O", 0.3293, 0.8155, 0.603], ["O", 0.3688, 0.3786, 0.4206], ["O", 0.9755, 0.5283, 0.8594], ["Ba", 0.2157, 0.9893, 0.462], ["O", 0.8631, 0.851, 0.8802], ["O", 0.3119, 0.1976, 0.9506], ["Ba", 0.4186, 0.7216, 0.9096], ["Hf", 0.3262, 0.3492, 0.9258], ["Hf", 0.5053, 0.7233, 0.7731], ["O", 0.9, 0.8963, 0.687], ["O", 0.4032, 0.3317, 0.7513], ["Ba", 0.8046, 0.7207, 0.7348], ["O", 0.7859, 0.9674, 0.6117], ["O", 0.0341, 0.0691, 0.8879], ["O", 0.3152, 0.6856, 0.76], ["O", 0.1913, 0.2772, 0.6897], ["Ba", 0.8215, 0.6433, 0.5148], ["Ba", 0.1745, 0.3811, 0.4924], ["Ba", 0.3506, 0.5131, 0.5899], ["O", 0.1587, 0.7707, 0.672], ["O", 0.2035, 0.9295, 0.8189], ["Ba", 0.3763, 0.694, 0.6868], ["O", 0.212, 0.2136, 0.4443], ["Ba", 0.353, 0.2637, 0.8246], ["Hf", 0.307, 0.593, 0.8171], ["O", 0.706, 0.0934, 0.6868], ["Hf", 0.3772, 0.9515, 0.841], ["O", 0.5104, 0.5519, 0.4462], ["O", 0.3799, 0.8676, 0.9832], ["O", 0.9502, 0.3376, 0.8063]]}, "definitions": "The barrier for holes is the channel's valence edge less the insulator's, and that for electrons is the insulator's conduction edge less the channel's. By our own rule, the glass's valence edge passes over one filled level for every 20 anions, which in oxides usually puts it 0.2 to 0.7 eV under the highest, and with nitrogen can put it further. Its conduction edge passes over up to as many empty levels that are spread over fewer than ten atoms.", "run_times": ["r²SCAN and HSE06 on the channel's crystal in our DFT code (8 atoms): 44 s on 16 vCPUs (Intel Xeon).", "melt, quench and vibrations of the glass with PET-MAD, 6 runs (95 atoms): 847 to 1,868 s each on 4 vCPUs (AMD EPYC, Intel Xeon).", "r²SCAN relaxation of the glass in our DFT code, 6 runs (95 atoms): 130 to 1,600 s each on 16 vCPUs (AMD EPYC, Intel Xeon).", "levels of the glass in our DFT code, once with HSE06 and twice with dielectric-dependent PBE0, 6 runs (95 atoms): 449 to 1,434 s each on 16 vCPUs (AMD EPYC, Intel Xeon).", "melt and quench of the insulator on the channel with PET-MAD, 10 runs (219 atoms): 975 to 1,292 s each on 16 vCPUs (AMD EPYC).", "r²SCAN relaxation of the stack in our DFT code, 10 runs (219 atoms): 273 to 597 s each on 16 vCPUs (AMD EPYC)."]}